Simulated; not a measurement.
{"formula": "W", "space_group": "Im-3m", "property": "the elastic constants, and the bulk, shear and Young's moduli", "method": {"name": "small strains, starting from the crystal as relaxed in revTPSS", "program": "VASP 6.6.1", "run_in": "revTPSS", "as_run": ["VASP strained the relaxed crystal, in revTPSS."], "in_general": "The cell is strained slightly along each independent direction, its atoms are relaxed, and the elastic constants are read from the stresses, in the ground state's own method and magnetic order. The moduli are Hill's means for a dense polycrystal at 0 K. They say how a perfect crystal gives at first, and nothing of when it yields or breaks. Our DFT code, VASP or ABINIT gives the forces and stresses, and our own scripts fit the constants to them. Outside our DFT code they also relax the atoms, and they correct VASP's stress for its cutoff."}, "notes": ["VASP strained the relaxed crystal, in revTPSS."], "values": {"bulk_modulus_in_GPa": 334, "shear_modulus_in_GPa": 167, "Young's_modulus_in_GPa": 429}, "structure": {"cell": {"a": 3.151}, "sites": [["W", "2a", 0, 0, 0]], "relaxed_in": "revTPSS", "starting_structure": "a measured one from the Crystallography Open Database"}, "notes_on_the_results": {"notes": ["Elastic constants in GPa (atoms relaxed under strains of about 2%): C₁₁ = 567, C₁₂ = 217, C₄₄ = 161.", "A polycrystal, by Hill's mean: bulk modulus 334 GPa, shear modulus 167 GPa, Young's modulus 429 GPa, Poisson's ratio 0.29."]}, "run_times": {"this_calculation": ["The learned potential PET-OMat, finite-difference Hessian to precondition DFT's relaxation, 2 runs (1 atom): 1 s each on 4 vCPUs (Intel Xeon).", "VASP, revTPSS relaxation in a fixed cell for the elastic constants, 2 runs (1 atom, 30×30×30 k-mesh, 1 step): 1.9 to 2.0 min each on 16 vCPUs (AMD EPYC).", "Together these used 63 vCPU-minutes."]}}